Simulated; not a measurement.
{"material": "Ru(0001) on W-ended WC(0001) (tungsten carbide structure)", "family": "metal films on conducting carbides and nitrides", "design": {"metal": "Ru(0001)", "substrate": "WC(0001):W"}, "interface": "Ru(0001) on W-ended WC(0001) (tungsten carbide structure)", "metal_structure": "hcp", "model": "A clean film on a clean face, at 0 K. It is strained to a common cell with at least six of its atoms to a layer, and never to a smaller one or a multiple of that, even where the two lattices match, so it usually meets the face at many different sites. The work of adhesion is the work to part them, or twice the metal's surface energy if that is less. The contact angle follows from it by the Young–Dupré equation.", "method": "r²SCAN+rVV10 with PAW at 450 eV, in the DFT code. The learned potential PET-MAD searched for the face's reconstruction and the film's placing, and DFT relaxed the lowest that it found, with the ceramic's lower half held and the film's outer layers rigid. There is no dipole correction. Each material's crystal and surface energy, and an insulator's band edges, were calculated once beforehand, and aren't among this design's timed runs.", "check_against_measurements": {"summary": "The work of adhesion was compared with published wetting, mostly read at second hand (Samsonov 1980, Xiao 1996, Nicholas 1998, Frage 2002, and others). Nearly all is of liquid drops, whose works were divided by 0.78, the median ratio of the liquids' measured tensions to the calculated surface energies. Only six pairs on these crystals were scored, too few for a verdict. Changes between Ag, Cu, Co and Ni on TiN were 0.89 J/m² off, against 1.68 for predicting none. The one change of substrate was 2.7 J/m² off, against a single doubtful angle for Co on ZrN, so the least change is supported only for a change of metal. On TiN and TiC, Ag, Cu, Co and Sn came out 0.5 to 1.2 J/m² too high. Pairs that reacted in the laboratory or were disputed were left out, though some are allowed here, such as Co on TiC. The angle was not scored, and the height is unchecked. Those six are all on the rock salt structure. Two that were found later, Cu on Mo₂C and Ag on Ti₂SnC, were missed by 0.1 and 0.2 J/m². The second was calculated to wet fully, so its value is just twice silver's surface energy. The other structures are unchecked, as are films of Sb, Bi and compounds.", "properties": {"work of adhesion": {"bar": "missed, with an error in a change of 1.30 J/m² where at most 0.45 was allowed, on 4 independent changes where 8 were needed", "least_change_taken_as_resolved": "1.5 J/m²"}}}, "work_of_adhesion_J_per_m2": 5.85, "work_to_part_J_per_m2": 5.85, "work_to_part_before_sides_relax_J_per_m2": 6.14, "work_to_part_by_PET_MAD_J_per_m2": 5.26, "given_back_as_sides_relax_J_per_m2": {"film": 0.2, "ceramic": 0.09}, "contact_angle_degrees": 36, "metal_surface_energy_J_per_m2": 3.24, "ceramic_surface_energy_mean_of_both_faces_J_per_m2": 5.39, "first_layer_above_highest_ceramic_atom_angstrom": 2.26, "first_layer_to_nearest_ceramic_atom": {"Ru–W": {"least_angstrom": 2.49, "mean_angstrom": 2.56, "film_atoms": 12, "film_atoms_near_the_least": 12, "near_means_within_angstrom": 0.35}, "Ru–C": {"least_angstrom": 3.63, "mean_angstrom": 3.82, "film_atoms": 12, "film_atoms_near_the_least": 10, "near_means_within_angstrom": 0.35}}, "in_the_top_angstrom_of_a_cell_of_the_bare_face": "1 W", "area_angstrom2": 73.2, "film_principal_strains": [0.0376, -0.0662], "angle_as_laid_between_film_shortest_in_plane_bond_and_face_shortest_repeat_degrees": 27.5, "k_mesh": [5, 2, 1], "structure_relaxed_by_PET_MAD": {"cell_angstrom": [[4.36, 2.517, 0.0], [-7.267, 12.586, 0.0], [0.0, 0.0, 26.578]], "elements": ["W", "W", "W", "W", "W", "W", "W", "W", "W", "W", "C", "C", "C", "C", "C", "C", "C", "C", "C", "C", "W", "W", "W", "W", "W", "W", "W", "W", "W", "W", "C", "C", "C", "C", "C", "C", "C", "C", "C", "C", "W", "W", "W", "W", "W", "W", "W", "W", "W", "W", "C", "C", "C", "C", "C", "C", "C", "C", "C", "C", "Ru", "Ru", "Ru", "Ru", "Ru", "Ru", "Ru", "Ru", "Ru", "Ru", "Ru", "Ru", "Ru", "Ru", "Ru", "Ru", "Ru", "Ru", "Ru", "Ru", "Ru", "Ru", "Ru", "Ru", "Ru", "Ru", "Ru", "Ru", "Ru", "Ru", "Ru", "Ru", "Ru", "Ru", "Ru", "Ru", "Ru", "Ru", "Ru", "Ru", "Ru", "Ru", "Ru", "Ru", "Ru", "Ru", "Ru", "Ru"], "positions_angstrom": [[-5.777, 10.07, 12.34], [-4.328, 12.646, 12.312], [-4.369, 7.622, 12.318], [-2.955, 10.007, 12.322], [-2.982, 5.014, 12.314], [-1.4, 7.519, 12.335], [-1.385, 2.499, 12.32], [-0.007, 5.062, 12.342], [-0.008, -0.035, 12.326], [1.432, 2.525, 12.308], [-1.472, 10.912, 10.904], [-4.358, 10.922, 10.91], [-0.014, 8.41, 10.897], [-2.893, 8.371, 10.895], [1.461, 5.859, 10.914], [-1.466, 5.857, 10.906], [2.909, 3.35, 10.901], [-0.003, 3.37, 10.883], [-2.89, 13.419, 10.88], [1.45, 0.84, 10.902], [-5.814, 10.07, 9.474], [-4.357, 12.588, 9.471], [-4.363, 7.552, 9.472], [-2.907, 10.07, 9.474], [-2.909, 5.033, 9.475], [-1.456, 7.549, 9.474], [-1.452, 2.518, 9.472], [-0.002, 5.033, 9.476], [0.003, -0.001, 9.472], [1.452, 2.52, 9.47], [-1.453, 10.908, 8.089], [-4.36, 10.908, 8.089], [0.0, 8.391, 8.089], [-2.907, 8.391, 8.089], [1.453, 5.874, 8.089], [-1.453, 5.874, 8.089], [2.907, 3.356, 8.089], [0.0, 3.356, 8.089], [-2.907, 13.425, 8.089], [1.453, 0.839, 8.089], [-1.456, 12.587, 6.59], [-4.363, 12.587, 6.59], [-0.003, 10.07, 6.59], [-2.91, 10.07, 6.59], [1.45, 7.553, 6.59], [-1.456, 7.553, 6.59], [2.904, 5.036, 6.59], [-0.003, 5.036, 6.59], [4.357, 2.518, 6.59], [1.45, 2.518, 6.59], [-1.46, 10.909, 5.5], [-4.367, 10.909, 5.5], [-0.007, 8.392, 5.5], [-2.913, 8.392, 5.5], [1.447, 5.874, 5.5], [-1.46, 5.874, 5.5], [2.9, 3.357, 5.5], [-0.007, 3.357, 5.5], [-2.913, 13.426, 5.5], [1.447, 0.84, 5.5], [-4.808, 14.768, 14.633], [-2.665, 16.108, 14.67], [-5.115, 17.568, 14.715], [-7.244, 18.992, 14.664], [-2.799, 18.656, 14.502], [-5.014, 20.295, 14.68], [-7.361, 21.531, 14.553], [-9.656, 23.296, 14.685], [-5.351, 23.063, 14.647], [-7.488, 24.438, 14.646], [-9.913, 25.921, 14.545], [-7.703, 27.082, 14.692], [-3.328, 14.686, 16.807], [-1.145, 15.925, 16.757], [-3.506, 17.423, 16.785], [-5.761, 18.933, 16.79], [-5.65, 16.088, 16.763], [-3.524, 20.098, 16.812], [-5.897, 21.596, 16.751], [-8.13, 23.02, 16.768], [-8.096, 20.336, 16.801], [-6.006, 24.384, 16.801], [-8.33, 25.742, 16.812], [-10.529, 24.562, 16.773], [-4.853, 14.774, 18.95], [-2.673, 16.033, 18.95], [-4.974, 17.501, 18.95], [-7.275, 18.97, 18.95], [-2.794, 18.76, 18.95], [-5.095, 20.228, 18.95], [-7.396, 21.697, 18.95], [-9.698, 23.165, 18.95], [-5.216, 22.955, 18.95], [-7.518, 24.424, 18.95], [-9.819, 25.892, 18.95], [-7.639, 27.151, 18.95], [-3.36, 14.704, 21.078], [-1.18, 15.963, 21.078], [-3.481, 17.431, 21.078], [-5.782, 18.9, 21.078], [-5.661, 16.173, 21.078], [-3.602, 20.158, 21.078], [-5.903, 21.627, 21.078], [-8.204, 23.095, 21.078], [-8.083, 20.368, 21.078], [-6.024, 24.354, 21.078], [-8.325, 25.822, 21.078], [-10.505, 24.564, 21.078]]}, "structure_relaxed_by_DFT": {"cell_angstrom": [[4.36, 2.517, 0.0], [-7.267, 12.586, 0.0], [0.0, 0.0, 26.578]], "elements": ["W", "W", "W", "W", "W", "W", "W", "W", "W", "W", "C", "C", "C", "C", "C", "C", "C", "C", "C", "C", "W", "W", "W", "W", "W", "W", "W", "W", "W", "W", "C", "C", "C", "C", "C", "C", "C", "C", "C", "C", "W", "W", "W", "W", "W", "W", "W", "W", "W", "W", "C", "C", "C", "C", "C", "C", "C", "C", "C", "C", "Ru", "Ru", "Ru", "Ru", "Ru", "Ru", "Ru", "Ru", "Ru", "Ru", "Ru", "Ru", "Ru", "Ru", "Ru", "Ru", "Ru", "Ru", "Ru", "Ru", "Ru", "Ru", "Ru", "Ru", "Ru", "Ru", "Ru", "Ru", "Ru", "Ru", "Ru", "Ru", "Ru", "Ru", "Ru", "Ru", "Ru", "Ru", "Ru", "Ru", "Ru", "Ru", "Ru", "Ru", "Ru", "Ru", "Ru", "Ru"], "positions_angstrom": [[-5.8, 10.074, 12.314], [-4.306, 12.639, 12.284], [-4.344, 7.604, 12.286], [-2.944, 10.003, 12.282], [-2.986, 5.038, 12.284], [-1.405, 7.545, 12.288], [-1.374, 2.518, 12.286], [-0.001, 5.041, 12.322], [-0.006, -0.043, 12.296], [1.419, 2.535, 12.291], [-1.473, 10.907, 10.917], [-4.351, 10.926, 10.923], [-0.008, 8.42, 10.89], [-2.886, 8.368, 10.888], [1.471, 5.863, 10.931], [-1.468, 5.864, 10.92], [2.916, 3.358, 10.918], [0.006, 3.377, 10.879], [-2.88, 13.423, 10.876], [1.457, 0.843, 10.925], [-5.809, 10.068, 9.469], [-4.358, 12.587, 9.464], [-4.363, 7.554, 9.461], [-2.903, 10.07, 9.464], [-2.905, 5.035, 9.466], [-1.453, 7.547, 9.462], [-1.454, 2.518, 9.465], [0.002, 5.037, 9.471], [0.006, 0.001, 9.465], [1.456, 2.519, 9.465], [-1.453, 10.908, 8.089], [-4.36, 10.908, 8.089], [0.0, 8.391, 8.089], [-2.907, 8.391, 8.089], [1.453, 5.874, 8.089], [-1.453, 5.874, 8.089], [2.907, 3.356, 8.089], [0.0, 3.356, 8.089], [-2.907, 13.425, 8.089], [1.453, 0.839, 8.089], [-1.456, 12.587, 6.59], [-4.363, 12.587, 6.59], [-0.003, 10.07, 6.59], [-2.91, 10.07, 6.59], [1.45, 7.553, 6.59], [-1.456, 7.553, 6.59], [2.904, 5.036, 6.59], [-0.003, 5.036, 6.59], [4.357, 2.518, 6.59], [1.45, 2.518, 6.59], [-1.46, 10.909, 5.5], [-4.367, 10.909, 5.5], [-0.007, 8.392, 5.5], [-2.913, 8.392, 5.5], [1.447, 5.874, 5.5], [-1.46, 5.874, 5.5], [2.9, 3.357, 5.5], [-0.007, 3.357, 5.5], [-2.913, 13.426, 5.5], [1.447, 0.84, 5.5], [-4.839, 14.708, 14.576], [-2.72, 16.112, 14.597], [-5.151, 17.558, 14.631], [-7.27, 19.0, 14.617], [-2.819, 18.646, 14.509], [-5.042, 20.274, 14.62], [-7.362, 21.524, 14.52], [-9.683, 23.284, 14.621], [-5.38, 23.076, 14.561], [-7.52, 24.441, 14.608], [-9.94, 25.917, 14.526], [-7.727, 27.078, 14.626], [-3.367, 14.674, 16.773], [-1.187, 15.91, 16.716], [-3.52, 17.413, 16.751], [-5.784, 18.9, 16.741], [-5.664, 16.085, 16.729], [-3.568, 20.096, 16.787], [-5.904, 21.585, 16.708], [-8.172, 23.022, 16.737], [-8.107, 20.338, 16.766], [-6.034, 24.363, 16.757], [-8.343, 25.748, 16.788], [-10.541, 24.544, 16.731], [-4.876, 14.765, 18.873], [-2.696, 16.024, 18.873], [-4.997, 17.492, 18.873], [-7.298, 18.961, 18.873], [-2.817, 18.751, 18.873], [-5.118, 20.219, 18.873], [-7.419, 21.688, 18.873], [-9.721, 23.156, 18.873], [-5.239, 22.946, 18.873], [-7.54, 24.415, 18.873], [-9.842, 25.883, 18.873], [-7.662, 27.142, 18.873], [-3.382, 14.695, 21.001], [-1.202, 15.954, 21.001], [-3.504, 17.422, 21.001], [-5.805, 18.891, 21.001], [-5.684, 16.164, 21.001], [-3.625, 20.149, 21.001], [-5.926, 21.618, 21.001], [-8.227, 23.086, 21.001], [-8.106, 20.359, 21.001], [-6.047, 24.345, 21.001], [-8.348, 25.813, 21.001], [-10.528, 24.555, 21.001]]}, "run_times": ["search of a film's placings with PET-MAD (108 atoms): 58 s on 16 vCPUs (AMD EPYC).", "r²SCAN+rVV10 relaxation of a slab, 5 runs (48 to 108 atoms): 74 to 281 s each on 16 vCPUs (AMD EPYC)."]}